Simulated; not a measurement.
{"formula": "Ba2Sc2O5", "space_group": "Ima2", "property": "elastic stiffness", "method": {"name": "r²SCAN, from the stresses under strains of about 1% with the atoms relaxed, at 0 K", "program": "dft", "known_error": "In our tests of r²SCAN on semiconductors and insulators without moments, the bulk modulus was typically 6% from the measured one (167 crystals), and the shear modulus 4%, mostly too high (57)."}, "notes": ["The constants are the independent ones, in Voigt's notation, with x along a and y in the plane of a and b.", "The first three moduli are a polycrystal's, as Hill's means of Reuss's and Voigt's bounds, and they give the sound speeds and the Debye temperature. The hydrostatic bulk modulus is a single crystal's, in the limit of zero pressure. The minimum conductivity is Cahill's estimate of what vibrations alone would carry in the same solid fully disordered, at high temperature, and isn't the crystal's.", "An elastically stable crystal can still have unstable vibrations.", "The remaining notes are on the crystal's structure and ground state.", "The gap in r²SCAN is typically 20 to 30% too narrow, by our tests."], "caution": "The crystal's structure or ground state is in some doubt; see the notes after the results.", "values": {"bulk_modulus_GPa": 108, "shear_modulus_GPa": 50.6, "young_modulus_GPa": 131, "poisson_ratio": 0.3, "elastically_stable": true, "elastic_constants_GPa": {"C11": 157, "C12": 89.4, "C13": 79.6, "C22": 177, "C23": 56.7, "C33": 184, "C44": 47.9, "C55": 56.9, "C66": 56.3}, "density_g_per_cm3": 5.03, "hydrostatic_bulk_modulus_GPa": 108, "bulk_modulus_bounds_GPa": [108, 108], "shear_modulus_bounds_GPa": [49.6, 51.7], "universal_anisotropy_index": 0.22, "bulk_over_shear_modulus": 2.13, "young_moduli_along_x_y_z_GPa": [96.2, 125, 143], "linear_compressibilities_along_x_y_z_per_TPa": [2.97, 3.13, 3.18], "longitudinal_sound_speed_km_per_s": 5.9, "transverse_sound_speed_km_per_s": 3.17, "mean_sound_speed_km_per_s": 3.54, "debye_temperature_K": 416, "minimum_lattice_thermal_conductivity_W_per_m_K": 1.1}, "structure": {"cell": {"a": 16.311, "b": 6.064, "c": 5.935}, "sites": [["Ba", "8c", 0.109, 0.0136, 0], ["Sc", "4a", 0, 0, 0.497], ["Sc", "4b", 0.25, 0.5676, 0.0267], ["O", "4b", 0.25, 0.6573, 0.3466], ["O", "8c", 0.0076, 0.7469, 0.2489], ["O", "8c", 0.1372, 0.0493, 0.4856]], "relaxed_in": "r²SCAN", "starting_structure": "a calculated one from the Alexandria database"}, "ground_state": {"method": "r²SCAN", "program": "dft", "energy_above_hull_meV_per_atom": 33, "magnetic_order": "none"}, "notes_on_the_results": {"notes": ["The remaining notes are on the crystal's structure and ground state.", "Another structure of this formula, one from the Materials Project in space group Pbam, lies 15 meV per atom below the crystal."]}, "run_times": {"this_property": ["r²SCAN relaxation in a fixed cell for the elastic constants, 7 runs (18 atoms, 64 k-points): from 13 s (1 step) to 31 s (5 steps) on 16 vCPUs (AMD EPYC), summing to 2.8 min."]}}